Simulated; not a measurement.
{"formula": "Pa2SnS6", "space_group": "C2/c", "property": "refractive index and optical absorption", "method": {"name": "r²SCAN+rVV10 by independent particles, moved to HSE06's gap, without excitons, local fields, phonons or spin–orbit coupling", "program": "dft", "known_error": "In our tests on 54 crystals with direct gaps over 1.2 eV, it missed the refractive index measured below the gap by 3% on average, while Abbe numbers were about a quarter too high, and absorption near the edge was often only half the measured."}, "notes": ["If p, d or f levels of Pa form a band edge, spin–orbit coupling mixes them, which can brighten a weak or forbidden transition, though not one that parity forbids, and can shrink the spread between polarisations. r²SCAN+rVV10 misplaces the f levels of Pa, so the transitions from or to them are unreliable.", "The onsets share the error of HSE06's gap. In our three tests on gaps that end in an empty f level, HSE06 without spin–orbit coupling lay 0 to 1.1 eV above the measured optical gap.", "The remaining notes are on the crystal's structure and ground state.", "Few compounds of Pa have been made, so a missing competing phase is likelier than usual.", "The gap in r²SCAN+rVV10 is typically 20 to 30% too narrow, by our tests.", "With spin–orbit coupling a gap in r²SCAN+rVV10 is usually too narrow, so it needn't be nearer the real one than the gap without."], "caution": "Some of these results are doubtful; see the notes after them.", "values": {"refractive_index_at_long_wavelengths": 2.73, "electronic_permittivity": 7.44, "refractive_index_at_589_nm": 3.17, "refractive_index_at_589_nm_by_polarisation": {"nearly perpendicular to the bc plane": 3.04, "along b": 3.17, "at 8° from c": 3.3}, "birefringence_at_long_wavelengths": 0.177, "birefringence_at_589_nm": 0.268, "abbe_number": null, "onset_of_direct_absorption_at_1_per_μm_eV": 2.29, "onset_above_band_gap_eV": 0.09, "onset_of_direct_absorption_at_10_per_μm_eV": 2.47, "direct_absorption_at_589_nm_per_μm": 0, "efficiency_of_an_ideal_solar_cell_0.5_μm_thick_by_direct_absorption_percent": 16.2}, "structure": {"cell": {"a": 13.001, "b": 12.066, "c": 6.836, "beta": 108.73}, "sites": [["Pa", "8f", 0.2292, 0.0866, 0.4553], ["Sn", "4e", 0, 0.6149, 0.25], ["S", "8f", 0.1324, 0.4522, 0.1569], ["S", "8f", 0.1279, 0.0762, 0.063], ["S", "8f", 0.1364, 0.2547, 0.5718]], "relaxed_in": "r²SCAN+rVV10", "starting_structure": "a calculated one from the Alexandria database"}, "ground_state": {"method": "r²SCAN+rVV10", "program": "dft", "energy_above_hull_meV_per_atom": 89, "magnetic_order": "none"}, "notes_on_the_results": {"notes": ["Every transition is moved up by 0.65 eV, which makes the least direct gap 2.23 eV, as in HSE06. The band gap in HSE06 is 2.20 eV, and without phonons nothing is absorbed between the two.", "The transition across r²SCAN+rVV10's least direct gap, at Γ, is weak: its Kane energy 2|p|²/m is 0.07 eV, as a mean over polarisations. That is summed over the 2 transitions within about 0.03 eV of the lowest. The first transition at that point whose mean Kane energy is 1 eV or more lies 1.79 eV higher.", "Some polarisation reaches 1 per μm at 2.24 eV, and at 2.34 eV all of them do, a spread of 0.10 eV. The first polarisation lies along b and the last at 3° from a, 90° apart.", "Up to 9 eV, the mean ε₂, smoothed by 0.1 eV, has peaks of 8.2 at 3.6 eV, 8.2 at 4.6 eV and 8.2 at 5.4 eV.", "The mean index rises by 0.5584 from 656 to 486 nm, for an Abbe number of 3.9, which doesn't count, since the crystal absorbs at or near those wavelengths.", "Sunlight (AM1.5G) offers 10.6 mA/cm² above the band gap of 2.20 eV, of which a film 500 nm thick on a mirror, with no reflection at its front, absorbs 9.3. With only the radiative loss of a perfect absorber with that gap, a film's efficiency would be 16.2%.", "Spin–orbit coupling, which is left out, narrows the least direct gap by 0.10 eV, and may move the onsets by as much.", "The remaining notes are on the crystal's structure and ground state.", "The crystal's relaxation moved far from the starting structure."]}, "run_times": {"this_property": ["HSE06 single point with band energies (18 atoms, 24 k-points, bands at 5 k-points): 2.9 min on 32 vCPUs (Intel Xeon).", "r²SCAN+rVV10 single point with independent-particle optics (18 atoms, 36 k-points, 214 bands, k·p interpolation between the k-points): 3.2 min on 4 vCPUs (Intel Xeon).", "r²SCAN+rVV10 single point with independent-particle optics (18 atoms, 36 k-points, 1 k-point for the optics, 81 empty bands): 21 s on 16 vCPUs (Intel Xeon).", "Together these used 1.9 vCPU-hours."]}}